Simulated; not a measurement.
{"formula": "HfTiSnC", "space_group": "P6_3mc", "property": "Mössbauer parameters", "of": {"nucleus": "119Sn"}, "method": {"name": "r²SCAN", "program": "dft", "known_error": "In our tests its isomer shifts missed 27 measured ones by 0.12 mm/s on average, and its splittings were typically a quarter off, and too large for tin(II)."}, "notes": ["The parameters are for atoms at rest. Velocities are for the γ ray of 23.87 keV. The splitting has the sign of eQVzz, for the excited level's tabulated quadrupole moment Q of −132 mb (Stone, IAEA, INDC(NDS)-0833, 2021).", "The isomer shift is against CaSnO₃ or SnO₂, from the density at the nucleus by a straight line that is fitted to the measured shifts of 27 sites. How well it ranks similar crystals hasn't been tested.", "Spin–orbit coupling is left out, which can move the gradients at and beside Hf and Sn. In our tests it moved some heavy elements' by next to nothing, and Bi's in Bi₂Se₃ by over half."], "structure": {"cell": {"a": 3.254, "c": 14.081}, "sites": [["Hf", "2b", "1/3", "2/3", 0], ["Ti", "2b", "1/3", "2/3", 0.3343], ["Sn", "2b", "1/3", "2/3", 0.6726], ["C", "2a", 0, 0, 0.4114]], "relaxed_in": "r²SCAN", "starting_structure": "a calculated one from the Open Quantum Materials Database"}, "values": {"sites": {"Sn": {"isomer_shift_mm_per_s": 2.03, "quadrupole_splitting_mm_per_s": 2.4, "Vzz_1e21_V_per_m2": -29.0, "asymmetry": 0, "Vzz_axis": "along c"}}}, "ground_state": {"method": "r²SCAN", "program": "dft", "energy_above_hull_meV_per_atom": 19, "magnetic_order": "none"}, "notes_on_the_results": {"notes": ["By Löwdin's projections, Sn's valence shell holds 1.43 s and 2.88 p electrons, of which the p orbital along the axis of Vzz holds 1.22 electrons, and the two across it 0.83 each on average. These counts move charge from anions to cations, so they compare only between sites with like neighbours, and to about 0.03 electron. In our tests such counts followed large changes of a gradient, but not always those of about 10%. In a few test crystals an s electron was worth about +3.6 mm/s of shift, and a p electron −0.4."]}, "run_times": {"this_property": ["r²SCAN single point with electric field gradients (8 atoms, 3,750 k-points): 21 s on 16 vCPUs (AMD EPYC).", "r²SCAN single point with electric field gradients (8 atoms, 2,000 k-points): 40 s on 4 vCPUs (AMD EPYC).", "r²SCAN single point (8 atoms, 900 k-points): 35 s on 4 vCPUs (AMD EPYC).", "Together these used 11 vCPU-minutes."]}}